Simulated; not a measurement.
{"formula": "Gd3Nb0.7Sb0.3O7", "space_group": "Cmcm", "property": "random alloy", "of": {"alloy": "Gd3Nb1-xSbxO7", "x": 0.3}, "method": {"name": "r²SCAN on a special quasirandom cell of 110 atoms, at 0 K and without the entropy of mixing; the gap is HSE06's without spin–orbit coupling, from that cell's highest filled level to its lowest empty one", "program": "The DFT code, and icet 4.0 for the arrangement", "known_error": "In our tests on 35 oxides of early transition metals to which it gave over 4 eV, HSE06's gap was always wider than the measured one, mostly an edge of absorption, by 1.0 eV on average."}, "notes": ["The gap is that of one small arrangement, whose outermost levels may lie on a few atoms, so it can differ in a larger cell.", "In our tests two codes' mixing energies differed by up to 1.3 meV per atom, which here would be 0.07 eV in the interaction parameter.", "r²SCAN can choose the wrong magnetic order for an end member, or give one to a crystal that really has none.", "Spin–orbit coupling is left out, which may narrow the gap.", "The cell holds only 3 Sb atoms, so it is a rough stand-in for a random alloy.", "The distances are means over each shared site's 6 nearest atoms in the structure that is given, and leave out any bond that the cell has formed since."], "caution": "Some of these results are doubtful; see the notes after them.", "structure": {"cell": {"a": 7.57, "b": 10.625, "c": 7.532}, "sites": [["Gd", "4a", 0, 0, 0], ["Gd", "8g", 0.2331, 0.2676, 0.25], [{"Nb": 0.7, "Sb": 0.3}, "4b", 0, 0.5, 0], ["O", "4c", 0, 0.1381, 0.25], ["O", "4c", 0, 0.4351, 0.25], ["O", "4c", 0, 0.871, 0.25], ["O", "16h", 0.1912, 0.3757, 0.5322]], "relaxed_in": "r²SCAN", "starting_structure": "one between the relaxed Gd3NbO7 and Gd3SbO7, both begun in the structure of Gd3NbO7, which is a calculated one from the Materials Project"}, "values": {"band_gap_eV": 4.52, "mixing_energy_meV_per_atom": -1.8, "interaction_parameter_eV_per_shared_site": -0.092, "formation_energy_eV_per_atom": -3.439, "net_spin_moment_μB_per_atom": 0.0, "mean_sizes_of_spin_moments_in_atomic_spheres_μB": {"Gd": 6.85}, "density_g_per_cm3": 7.51, "volume_Å3_per_atom": 13.77, "volume_above_vegards_law_percent": 0.7, "mean_lengths_of_the_given_structures_bonds_Å": {"Nb–O": 1.99, "Sb–O": 1.98}}, "ground_state": {"method": "r²SCAN", "program": "dft", "energy_above_hull_meV_per_atom": 1}, "notes_on_the_results": {"notes": ["The cell didn't keep the structure that is given, since the atoms of one kind of site moved 0.22 Å together, so its values are those of a distorted form.", "By a learned potential, Gd3NbO7 would distort in this structure and gain 6 meV per atom. Its energy and volume leave that out, while the alloy's cell was free to distort, so the mixing energy may be too low, and the departure from Vegard's law may be the distortion's.", "The cell's spins were started in the antiferromagnetic order that was found for Gd3NbO7. No other start was tried, so a lower state may exist, and a real alloy's spins may be disordered. The mixing energy is taken from each end member's own lowest state, which for Gd3SbO7 is antiferromagnetic.", "The structure is the supercell's average, in Gd3NbO7's symmetry, and the atoms lie up to 0.26 Å from its sites. A learned potential took the relaxation's first steps, and DFT finished it.", "The formation energy is relative to ferromagnetic hcp Gd, bcc Nb, rhombohedral Sb and O₂ molecules."]}, "run_times": {"this_property": ["r²SCAN single point, 15 runs (22 atoms, spin-polarised): from 20 s (36 k-points, light settings) to 2.7 min (128 k-points) on 4 vCPUs, summing to 10 min.", "r²SCAN single point, 7 runs (spin-polarised, light settings): from 9 s (22 atoms, 36 k-points) to 28 s (44 atoms, 24 k-points) on 16 vCPUs (AMD EPYC), summing to 2.3 min.", "r²SCAN relaxation (22 atoms, 36 k-points, spin-polarised, 5 steps): 29 s on 4 vCPUs (Intel Xeon 6975P-C).", "r²SCAN single point with band energies, 2 runs (22 atoms, 128 k-points, spin-polarised): 5.7 min (bands at 74 k-points) and 6.3 min (bands at 10 k-points) on 4 vCPUs.", "The learned potential PET-OMat, first guess at the structure, which DFT may not use (22 atoms): 9 s on 4 vCPUs (AMD EPYC).", "r²SCAN single point, 12 runs (22 atoms, spin-polarised): from 27 s to 67 s (both of those: 36 k-points, light settings) on 4 vCPUs (Intel Xeon), summing to 9.3 min.", "r²SCAN single point, 12 runs (spin-polarised): from 7 s (44 atoms, 24 k-points, light settings) to 14 min (110 atoms, 36 k-points) on 16 vCPUs, summing to 18 min.", "r²SCAN relaxation, 2 runs (spin-polarised): 8 s (22 atoms, 36 k-points, 5 steps) and 14 min (110 atoms, 12 k-points, 7 steps) on 16 vCPUs.", "r²SCAN single point with band energies, 5 runs (spin-polarised): from 19 s (22 atoms, 128 k-points, bands at 10 k-points) to 22 min (110 atoms, 36 k-points, bands at 44 k-points) on 16 vCPUs, summing to 34 min.", "The learned potential PET-OMat, relaxations of the shaken end members, with the choice of their supercell (110 atoms): 90 s on 4 vCPUs (AMD EPYC).", "icet and the learned potential PET-OMat, search for a special quasirandom structure, and its relaxation to start DFT from (110 atoms): 66 s on 4 vCPUs (Intel Xeon).", "HSE06 single point with band energies (110 atoms, 4 k-points, bands at 3 k-points, spin-polarised): 6.5 min on 32 vCPUs (Intel Xeon).", "Together these used 24 vCPU-hours.", "Its runs, timed or not, include those on its pure end members."]}}